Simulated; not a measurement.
{"material": "ZrO2 with In on 3.12% of the cation sites and Ta on 3.12% of the cation sites, stress-free", "wanted": "its permittivity, stiffness and piezoelectric constants", "series": ["Fluorite oxides with 1 In on cation sites and 1 Ta on cation sites, in a cell of 32 formula units, stress-free: the host changes", "ZrO2 with 1 X on cation sites and 1 Ta on cation sites, in a cell of 32 formula units, stress-free: the element X changes", "ZrO2 with n In on cation sites and n Ta on cation sites, in a cell of 32 formula units, stress-free: the number n changes"], "method": "Plane-wave PAW DFT in our DFT code, at 0 K, in a neutral periodic cell of 32 formula units, Zr30InTaO64, with a smooth cutoff centred at 570 eV (510 in HSE06). Structures were searched with the learned potential PET-MAD, and relaxed on the forces of r²SCAN+rVV10. The cations are in one fixed quasi-random arrangement. The search for the tetragonal phase leans against forms in which Hf and Zr lose their eighth bond, so such a form can lie lower. The cell's edges are relaxed and its angles held, but for the monoclinic one. Values in r²SCAN, PBEsol, LDA and HSE06 are each relaxed again in that functional, on its own lattice. Gaps are between the last filled and the first empty level on four k-points that include Γ, after a search for lower electronic states. Optical permittivities and Born charges are by perturbation theory, on k-points that our DFT code refines. The ions' harmonic response, the stiffness and the Berry phases are by finite differences on the k-point (¼, ¼, ¼), and in HSE06 on those four points.", "definitions": "Permittivities are relative and at fixed strain, stiffnesses are at fixed field, and piezoelectric constants are the proper ones. All are those of one domain, with no part from moving walls, hopping defects or a change of phase. Axes 1, 2 and 3 are x, y and z, which lie along or near each cell's a, b and c. In the polar phase a is the long axis, and c points along the polarisation as counted from the fluorite structure. The tetragonal phase has a cell like the fluorite's, and its fourfold axis is that of its largest shift, which is usually a. d33f is along c, with the plane across it clamped. A mean is a third of the trace. The effective polar frequency is that at which one vibration with all the Born charges' strength would give the ions' part of the permittivity. The shifts are means along axis 3, for a field or a strain along it, and linearity is tested only there. Coordinations are Hoppe's effective ones.", "known_errors": ["Mean errors of r²SCAN+rVV10 against measurements at room temperature, with marks that were set beforehand: monoclinic and polar fluorites' static permittivity, 17% on 4 values (mark 25%); bulk yttria-stabilised zirconia's static permittivity, 21% on 4 values (mark 20%) and 44% on 1 change with doping, which misses; doped tetragonal and cubic films' static permittivity, 41% on 6 values (mark 25%), which misses; yttria-stabilised zirconia's optical permittivity, 9% on 1 value (mark 10%).", "For HfO2 and its alloys alone, the sizes were off by these amounts: static permittivity −31 to +145% (8 values).", "For ZrO2 and its alloys alone, the sizes were off by these amounts: static permittivity −11 to +27% (6 values); optical permittivity +9% (1 value).", "Laboratories differ by up to about half on these permittivities. Stiffnesses, piezoelectric constants, strained films and uncompensated vacancies weren't checked against measurements.", "Against denser k-meshes, in one or two doped cells, the semilocal permittivities, stiffnesses and e33 moved by 0.2% at most, and the shears' e by under 2%, but the one k-point splits tetragonal HfO2's two equal principal values by up to 6%.", "In 16 polar cells VASP, along our DFT code's patterns of shifts, differed on average by 2.9% in the ions' part of ε33, 3.7% in e33 and 0.6% in C33.", "In 3 doped hafnias, the standard deviation between two or three quasi-random arrangements was 0 to 2% in the monoclinic phase's mean static permittivity, 1 to 5% in the polar one's, 18 to 39% in the tetragonal one's and 7 to 43% in e33.", "In 5 doped zirconias, the standard deviation between two or three quasi-random arrangements was 0 to 1% in the monoclinic phase's mean static permittivity, 1 to 10% in the polar one's, 2 to 7% in the tetragonal one's and 3 to 32% in e33."], "doubts": ["Some of these results are doubtful; see the notes after them."], "phases": {"polar orthorhombic (Pca2₁)": {"mean_static_permittivity": {"r²SCAN+rVV10": 25.0, "r²SCAN": 25.9, "PBEsol": 26.4, "LDA": 24.6, "HSE06": 24.9}, "static_permittivity_11_22_33": {"r²SCAN+rVV10": [21.5, 27.0, 26.7], "r²SCAN": [21.9, 28.2, 27.7], "PBEsol": [22.7, 29.0, 27.5], "LDA": [21.4, 26.9, 25.5], "HSE06": [21.0, 27.0, 26.6]}, "mean_optical_permittivity": {"r²SCAN+rVV10": 5.07, "r²SCAN": 5.04, "PBEsol": 5.53, "LDA": 5.51, "HSE06": 4.69}, "e33_C_per_m2": {"r²SCAN+rVV10": -1.67, "r²SCAN": -1.52, "PBEsol": -1.57, "LDA": -1.77, "HSE06": -1.46}, "e31_C_per_m2": {"r²SCAN+rVV10": -1.84, "r²SCAN": -2.17, "PBEsol": -1.75, "LDA": -1.35, "HSE06": -2.27}, "e32_C_per_m2": {"r²SCAN+rVV10": -1.9, "r²SCAN": -1.91, "PBEsol": -1.79, "LDA": -1.7, "HSE06": -1.82}, "e15_C_per_m2": {"r²SCAN+rVV10": -0.27, "r²SCAN": -0.33, "PBEsol": -0.27, "LDA": -0.19, "HSE06": -0.35}, "e24_C_per_m2": {"r²SCAN+rVV10": 0.72, "r²SCAN": 0.72, "PBEsol": 0.77, "LDA": 0.77, "HSE06": 0.63}, "d33_pm_per_V": {"r²SCAN+rVV10": -2.6, "r²SCAN": -1.9, "PBEsol": -2.5, "LDA": -3.4, "HSE06": -1.7}, "d31_pm_per_V": {"r²SCAN+rVV10": -3.1, "r²SCAN": -4.8, "PBEsol": -3.0, "LDA": -1.2, "HSE06": -5.4}, "d32_pm_per_V": {"r²SCAN+rVV10": -2.9, "r²SCAN": -2.8, "PBEsol": -2.8, "LDA": -2.7, "HSE06": -2.3}, "d15_pm_per_V": {"r²SCAN+rVV10": -3.1, "r²SCAN": -4.0, "PBEsol": -3.3, "LDA": -2.1, "HSE06": -4.4}, "d24_pm_per_V": {"r²SCAN+rVV10": 8.3, "r²SCAN": 8.5, "PBEsol": 9.5, "LDA": 8.9, "HSE06": 7.1}, "d33f_pm_per_V": {"r²SCAN+rVV10": -4.5, "r²SCAN": -4.04, "PBEsol": -4.36, "LDA": -4.79, "HSE06": -3.71}, "C11_C22_C33_GPa": {"r²SCAN+rVV10": [367, 385, 372], "r²SCAN": [341, 383, 376], "PBEsol": [356, 372, 360], "LDA": [396, 390, 370], "HSE06": [336, 399, 392]}, "C23_C13_C12_GPa": {"r²SCAN+rVV10": [126, 107, 143], "r²SCAN": [125, 98, 131], "PBEsol": [125, 109, 142], "LDA": [133, 126, 163], "HSE06": [129, 95, 129]}, "C44_C55_C66_GPa": {"r²SCAN+rVV10": [87, 88, 125], "r²SCAN": [85, 81, 119], "PBEsol": [81, 82, 119], "LDA": [86, 92, 129], "HSE06": [89, 80, 120]}, "Hill_bulk_and_shear_moduli_GPa": {"r²SCAN+rVV10": [208, 108], "r²SCAN": [200, 105], "PBEsol": [204, 102], "LDA": [222, 109], "HSE06": [203, 107]}, "gap_eV": {"r²SCAN+rVV10": 4.13, "r²SCAN": 4.14, "PBEsol": 3.62, "LDA": 3.62, "HSE06": 5.31}, "lattice_constants_A": {"r²SCAN+rVV10": [5.269, 5.057, 5.081], "r²SCAN": [5.286, 5.068, 5.096], "PBEsol": [5.257, 5.048, 5.07], "LDA": [5.213, 5.013, 5.03], "HSE06": [5.269, 5.054, 5.082]}, "what_explains_them_in_r²SCAN+rVV10": {"volume_per_cation_site_A3": 33.85, "density_g_per_cm3": 6.218, "by_element": {"In": {"coordination": 6.6, "bond_A": 2.201, "bader_charge_e": 2.04, "mean_born_charge_e": 3.73, "shift_against_O_pm_per_MV_per_cm": 0.86, "shift_against_O_pm_per_percent_of_strain": -1.38}, "Zr": {"coordination": 6.7, "bond_A": 2.146, "bader_charge_e": 2.69, "mean_born_charge_e": 5.38, "shift_against_O_pm_per_MV_per_cm": 0.88, "shift_against_O_pm_per_percent_of_strain": -1.21}, "Ta": {"coordination": 6.6, "bond_A": 2.045, "bader_charge_e": 3.04, "mean_born_charge_e": 6.31, "shift_against_O_pm_per_MV_per_cm": 0.78, "shift_against_O_pm_per_percent_of_strain": -1.08}, "O": {"coordination": 3.4, "bond_A": 2.142, "bader_charge_e": -1.34, "mean_born_charge_e": -2.68}}, "largest_shear_stress_that_the_held_shape_leaves_GPa": 0.2, "anions'_mean_polar_shift_A": 0.287, "effective_polar_frequency_per_cm": 305, "ions'_part_of_the_permittivity_33": {"linear": 21.7, "between fields of ±1 MV/cm": 21.7}, "with_the_ions_clamped": {"e33_C_per_m2": 0.66, "C33_GPa": 423}, "ions'_part_of_e33_C_per_m2": {"linear": -2.33, "between strains of ±0.5%": -2.33}}}, "tetragonal (P4₂/nmc)": {"mean_static_permittivity": {"r²SCAN+rVV10": 67.5, "r²SCAN": 78.7, "PBEsol": 71.9, "LDA": 46.5, "HSE06": 69.3}, "static_permittivity's_principal_values": {"r²SCAN+rVV10": [18.7, 81.5, 102.3], "r²SCAN": [18.6, 100.6, 116.9], "PBEsol": [19.8, 88.5, 107.3], "LDA": [20.3, 59.0, 60.2], "HSE06": [18.6, 91.6, 97.8]}, "mean_optical_permittivity": {"r²SCAN+rVV10": 5.1, "r²SCAN": 5.07, "PBEsol": 5.58, "LDA": 5.59, "HSE06": 4.73}, "Hill_bulk_and_shear_moduli_GPa": {"r²SCAN+rVV10": [188, 57]}, "gap_eV": {"r²SCAN+rVV10": 4.43, "r²SCAN": 4.45, "PBEsol": 3.93, "LDA": 3.91, "HSE06": 5.63}, "lattice_constants_A": {"r²SCAN+rVV10": [5.211, 5.081, 5.08], "r²SCAN": [5.237, 5.092, 5.091], "PBEsol": [5.19, 5.069, 5.069], "LDA": [5.12, 5.031, 5.032], "HSE06": [5.215, 5.075, 5.074]}, "share_of_Hf_and_Zr_with_eight_bonds_of_those_that_vacancies_allow": {"r²SCAN+rVV10": 1.0, "r²SCAN": 1.0, "PBEsol": 1.0, "LDA": 1.0, "HSE06": 1.0}, "what_explains_them_in_r²SCAN+rVV10": {"volume_per_cation_site_A3": 33.62, "density_g_per_cm3": 6.261, "by_element": {"In": {"coordination": 6.0, "bond_A": 2.18, "bader_charge_e": 2.03, "mean_born_charge_e": 3.65, "shift_against_O_pm_per_MV_per_cm": 3.99}, "Zr": {"coordination": 6.6, "bond_A": 2.153, "bader_charge_e": 2.7, "mean_born_charge_e": 5.45, "shift_against_O_pm_per_MV_per_cm": 3.19}, "Ta": {"coordination": 4.6, "bond_A": 1.948, "bader_charge_e": 3.01, "mean_born_charge_e": 6.22, "shift_against_O_pm_per_MV_per_cm": 6.94}, "O": {"coordination": 3.3, "bond_A": 2.146, "bader_charge_e": -1.34, "mean_born_charge_e": -2.71}}, "largest_shear_stress_that_the_held_shape_leaves_GPa": 0.2, "anions'_mean_tetragonal_shift_along_a_b_c_A": [0.27, 0.02, 0.03], "effective_polar_frequency_per_cm": 174, "ions'_part_of_the_permittivity_33": {"linear": 90.3, "between fields of ±1 MV/cm": 81.9}}}, "monoclinic (P2₁/c)": {"mean_static_permittivity": {"r²SCAN+rVV10": 19.9, "r²SCAN": 20.2, "PBEsol": 20.8, "LDA": 19.7, "HSE06": 19.4}, "static_permittivity's_principal_values": {"r²SCAN+rVV10": [16.2, 21.0, 22.6], "r²SCAN": [16.6, 21.2, 22.9], "PBEsol": [17.0, 21.7, 23.7], "LDA": [16.0, 20.5, 22.4], "HSE06": [16.3, 20.1, 21.9]}, "mean_optical_permittivity": {"r²SCAN+rVV10": 4.9, "r²SCAN": 4.86, "PBEsol": 5.32, "LDA": 5.31, "HSE06": 4.52}, "Hill_bulk_and_shear_moduli_GPa": {"r²SCAN+rVV10": [167, 92]}, "gap_eV": {"r²SCAN+rVV10": 4.05, "r²SCAN": 4.02, "PBEsol": 3.49, "LDA": 3.51, "HSE06": 5.16}, "lattice_constants_A": {"r²SCAN+rVV10": [5.286, 5.123, 5.228], "r²SCAN": [5.329, 5.149, 5.22], "PBEsol": [5.294, 5.124, 5.207], "LDA": [5.237, 5.081, 5.179], "HSE06": [5.324, 5.147, 5.192]}, "what_explains_them_in_r²SCAN+rVV10": {"angles_deg": [90.0, 90.0, 99.1], "volume_per_cation_site_A3": 34.95, "density_g_per_cm3": 6.023, "by_element": {"In": {"coordination": 6.6, "bond_A": 2.196, "bader_charge_e": 2.04, "mean_born_charge_e": 3.71, "shift_against_O_pm_per_MV_per_cm": 0.54}, "Zr": {"coordination": 6.7, "bond_A": 2.141, "bader_charge_e": 2.68, "mean_born_charge_e": 5.3, "shift_against_O_pm_per_MV_per_cm": 0.57}, "Ta": {"coordination": 6.6, "bond_A": 2.045, "bader_charge_e": 3.03, "mean_born_charge_e": 6.29, "shift_against_O_pm_per_MV_per_cm": 0.6}, "O": {"coordination": 3.4, "bond_A": 2.14, "bader_charge_e": -1.34, "mean_born_charge_e": -2.64}}, "effective_polar_frequency_per_cm": 347, "ions'_part_of_the_permittivity_33": {"linear": 15.9, "between fields of ±1 MV/cm": 15.9}}}}, "changes": {"from": "ZrO2, stress-free", "the polar phase's mean static permittivity": {"r²SCAN+rVV10": 0.0, "r²SCAN": 0.1, "PBEsol": 0.0, "LDA": 0.1, "HSE06": 0.1, "methods_agree_on_the_sign": "too close to tell"}, "the polar phase's e33, in C/m²": {"r²SCAN+rVV10": -0.01, "r²SCAN": -0.04, "PBEsol": -0.01, "LDA": 0.01, "HSE06": -0.05, "methods_agree_on_the_sign": "too close to tell"}, "the polar phase's d33 with its plane clamped, in pm/V": {"r²SCAN+rVV10": -0.07, "r²SCAN": -0.14, "PBEsol": -0.07, "LDA": -0.03, "HSE06": -0.15, "methods_agree_on_the_sign": "too close to tell"}, "the tetragonal phase's mean static permittivity": {"r²SCAN+rVV10": 18.8, "r²SCAN": 21.9, "PBEsol": 20.4, "LDA": 6.3, "HSE06": 17.0, "methods_agree_on_the_sign": "yes"}, "the monoclinic phase's mean static permittivity": {"r²SCAN+rVV10": 0.1, "r²SCAN": 0.1, "PBEsol": 0.2, "LDA": 0.2, "HSE06": 0.2, "methods_agree_on_the_sign": "too close to tell"}}, "r²SCAN+rVV10_structure_of_the_polar_phase": {"cell_A": [[10.539, 0.0, 0.0], [0.0, 10.114, 0.0], [0.0, 0.0, 10.162]], "fractional_positions": {"In": "0.9848 0.9938 0.9971", "Zr": "0.9837 0.9915 0.5011; 0.0154 0.7596 0.7510; 0.0143 0.7607 0.2496; 0.9851 0.4915 0.0000; 0.9854 0.4915 0.4995; 0.0168 0.2570 0.7484; 0.0161 0.2567 0.2484; 0.7658 0.9902 0.7506; 0.7667 0.9918 0.2501; 0.7368 0.7600 0.0032; 0.7343 0.7587 0.5002; 0.7655 0.4917 0.2494; 0.7340 0.2567 0.0016; 0.7352 0.2582 0.4991; 0.4854 0.9906 0.9996; 0.4842 0.9929 0.5002; 0.5133 0.7580 0.7481; 0.5153 0.7594 0.2503; 0.4845 0.4917 0.0007; 0.4840 0.4932 0.4991; 0.5158 0.2583 0.7513; 0.5147 0.2587 0.2506; 0.2646 0.9906 0.7518; 0.2646 0.9909 0.2492; 0.2343 0.7589 0.0006; 0.2332 0.7587 0.4995; 0.2657 0.4906 0.7503; 0.2646 0.4918 0.2499; 0.2336 0.2573 0.0011; 0.2353 0.2582 0.4994", "Ta": "0.7670 0.4905 0.7505", "O": "0.8646 0.8498 0.8710; 0.8831 0.8549 0.6237; 0.8658 0.8565 0.3758; 0.8796 0.8518 0.1266; 0.9293 0.5840 0.8120; 0.8118 0.5872 0.5783; 0.9316 0.5918 0.3225; 0.8162 0.5888 0.0680; 0.8595 0.3606 0.8705; 0.8829 0.3589 0.6266; 0.8652 0.3569 0.3746; 0.8845 0.3568 0.1230; 0.9311 0.0919 0.8108; 0.8141 0.0894 0.5678; 0.9336 0.0906 0.3214; 0.8139 0.0926 0.0732; 0.6168 0.8871 0.8740; 0.6336 0.8944 0.6241; 0.6159 0.8938 0.3751; 0.6331 0.8953 0.1247; 0.6867 0.6480 0.8127; 0.5644 0.6622 0.5668; 0.6838 0.6597 0.3197; 0.5679 0.6598 0.0684; 0.6202 0.3990 0.8713; 0.6405 0.3986 0.6290; 0.6154 0.3946 0.3761; 0.6333 0.3938 0.1246; 0.6815 0.1581 0.8216; 0.5654 0.1638 0.5692; 0.6831 0.1610 0.3193; 0.5644 0.1615 0.0681; 0.3666 0.8547 0.8743; 0.3836 0.8561 0.6248; 0.3655 0.8563 0.3747; 0.3860 0.8556 0.1241; 0.4337 0.5906 0.8195; 0.3156 0.5908 0.5699; 0.4334 0.5905 0.3193; 0.3173 0.5899 0.0694; 0.3679 0.3557 0.8745; 0.3866 0.3573 0.6244; 0.3655 0.3570 0.3746; 0.3833 0.3557 0.1248; 0.4346 0.0887 0.8180; 0.3157 0.0897 0.5692; 0.4343 0.0901 0.3198; 0.3174 0.0883 0.0679; 0.1187 0.8928 0.8743; 0.1329 0.8935 0.6253; 0.1150 0.8947 0.3758; 0.1386 0.8879 0.1285; 0.1807 0.6574 0.8196; 0.0640 0.6604 0.5687; 0.1824 0.6594 0.3202; 0.0646 0.6590 0.0680; 0.1148 0.3930 0.8743; 0.1352 0.3946 0.6236; 0.1151 0.3938 0.3742; 0.1339 0.3967 0.1242; 0.1847 0.1609 0.8179; 0.0655 0.1619 0.5678; 0.1849 0.1602 0.3197; 0.0700 0.1639 0.0719"}}, "notes_on_the_results": {"doubts": ["The methods disagree widely on the tetragonal phase's mean static permittivity: from 46.5 to 78.7."]}, "run_times": ["one phase's search with PET-MAD, and its r²SCAN+rVV10 relaxations in our DFT code, 6 runs (96 atoms): 125 to 490 s each on 8 vCPUs (AMD EPYC).", "r²SCAN+rVV10 relaxations and responses to fields and strains, for 3 phases, in our DFT code (96 atoms): 220 s on one H200.", "the phases relaxed again in r²SCAN, in our DFT code, with steps from PET-MAD (96 atoms): 171 s on 8 vCPUs (AMD EPYC).", "r²SCAN relaxations and responses to fields and strains, for 3 phases, in our DFT code (96 atoms): 99 s on one H200.", "the phases relaxed again in PBEsol, in our DFT code, with steps from PET-MAD (96 atoms): 117 s on 8 vCPUs (AMD EPYC).", "PBEsol relaxations and responses to fields and strains, for 3 phases, in our DFT code (96 atoms): 109 s on one H200.", "the phases relaxed again in LDA, in our DFT code, with steps from PET-MAD (96 atoms): 159 s on 8 vCPUs (AMD EPYC).", "LDA relaxations and responses to fields and strains, for 3 phases, in our DFT code (96 atoms): 75 s on one H200.", "HSE06 relaxations and responses to fields and strains, for 3 phases, in our DFT code (96 atoms): 347 s on one H200."]}